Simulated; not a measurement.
{"material": "LaGaBi2", "space_group": "P6/mmm (191)", "method": "Plane-wave PAW DFT in our DFT code, on a perfect, fully ordered crystal, which may really be disordered, or stable only at another pressure or temperature. The main method, r²SCAN, relaxed it at 0 K within its space group, and searched its primitive cell for a lower electronic or magnetic state. Its Fermi surface is in r²SCAN, PBEsol, LAK (the meta-GGA of Lebeda, Aschebrock and Kümmel), HSE06 and r²SCAN with spin–orbit coupling, all from that structure and any moments, with no further search. Spin–orbit coupling is left out unless it's named. The interpolated bands were cut into sheets at a row of energies, for a thermal mean at 295 K, and Chambers's formula was summed over the electrons' semiclassical orbits on them, without magnetic breakdown. Except in any section on phonons, the scattering isn't calculated. Every state is assumed to have either the same mean free path λ or the same relaxation time, whose size then cancels from the weak-field Hall coefficient. In r²SCAN, PBEsol, LAK, HSE06 and r²SCAN with spin–orbit coupling the sheets are the program's coarser ones, since the run with the usual ones failed. The Hall tensors for assumed scattering in r²SCAN, PBEsol, LAK, HSE06 and r²SCAN with spin–orbit coupling, at 295 K, and any bands' parts of them, come instead from further runs, in which our own code summed the weak-field limit of Chambers's formula over the sheets' triangles, with no orbits. Those sheets were cut at the usual accuracy.", "definitions": "The Hall tensor R is that of E = (R B) × J, and is negative for electrons. Its mean is a third of its trace. The Hall density is 1/|eR|, from that mean, and counts the carriers only for a single round pocket. ρλ is the resistivity times an equal path, and its mean is that of the mean conductivity. The Hall mobility is the size of the mean R over the mean resistivity, so in an anisotropic metal it mixes directions. It's left out where the anisotropy is extreme, or puts it above the mobility for every choice of axes. The ballistic conductance is per area of the named plane. x lies along a, y in the plane of a and b, and z at right angles to both.", "tests": "Our tests, as shares of a Hall tensor's largest component (or of 0.5e-10 m³/C, if that is more), for assumed scattering: in the main method, finer meshes and sheets moved about 4,000 metals' tensors at 0 K by a median 0.3%, about one in 100 by over 10%, and the worst by 56%. Our own sum over the triangles stands in for the orbits where the usual sheets failed, where ρλ differs over tenfold between directions, or where the tensors at 0 and 295 K lie very far apart. In PBEsol, VASP with BoltzTraP2 repeated 131 cells of up to 8 atoms within a median 2.5% for equal paths and 5% for equal times, though a tenth were over about 20% off, and the worst 73%. The finer settings moved the mean transverse magnetoresistance at 100 T nm by a median 0.3% of itself and up to 20%, where it's over 0.001%. HSE06's k-mesh is twice as coarse as the others', and neither it nor the phonons' meshes were tested.", "lab_check": "Our Hall coefficients missed their lab check, which was fixed beforehand for equal paths. In 15 nonmagnetic compounds at room temperature, two of them silicides and none an aluminide, the main method's differed from the measured ones by a median 59%, with one sign wrong, and 5 of 14 elements' signs were wrong too. For equal times the compounds' differed by 57%, with no sign wrong. With the phonons' own scattering they differed by 39%, with no sign wrong, in the 14 that gave a value. Most of the measurements are of films or were read off figures, and three doubtful ones were left out. Other studies of three of our worst misses, which we looked for only afterwards, differ from those used by up to tenfold and lie nearer to ours, so these figures may overstate our errors up to twofold.", "doubts": ["Dispersion may matter to its structure, and was left out, so any weakly bound layers or chains may lie too far apart.", "Some of these results are doubtful; see the notes after them."], "with_the_phonons'_scattering": "Its phonons weren't calculated, so its stability is unchecked too.", "Hall_coefficient_at_295_K_for_assumed_scattering_1e-10_m3_C": {"r²SCAN": {"equal_mean_free_paths": {"field along a": 1.71, "field along c": 25.4, "mean": 9.6}, "equal_relaxation_times": {"field along a": -5.97, "field along c": 21.7, "mean": 3.25}}, "PBEsol": {"equal_mean_free_paths": {"field along a": -2.28, "field along c": 20.9, "mean": 5.45}, "equal_relaxation_times": {"field along a": -10.0, "field along c": 21.3, "mean": 0.439}}, "LAK": {"equal_mean_free_paths": {"field along a": 1.92, "field along c": 22.1, "mean": 8.66}, "equal_relaxation_times": {"field along a": -6.26, "field along c": 18.5, "mean": 2.01}}, "HSE06": {"equal_mean_free_paths": {"field along a": 0.863, "field along c": 26.7, "mean": 9.48}, "equal_relaxation_times": {"field along a": -6.72, "field along c": 22.1, "mean": 2.88}}, "r²SCAN with spin–orbit coupling": {"equal_mean_free_paths": {"field along a": -10.8, "field along c": 25.3, "mean": 1.26}, "equal_relaxation_times": {"field along a": -29.3, "field along c": -5.54, "mean": -21.4}}}, "its_mean_for_equal_paths": {"sign": "All 5 methods with a value have it positive, though they share that assumption.", "range_across_methods_1e-10_m3_C": 8.34, "as_percent_of_their_mean_size": 120.0, "equal_times_give_the_opposite_sign_in": ["r²SCAN with spin–orbit coupling"]}, "from_that_mean": {"r²SCAN": {"sign": "as of holes", "Hall_density_1e22_per_cm3": 0.65, "Hall_density_per_atom": 0.193, "Hall_mobility_for_each_nm_of_path_cm2_V_s": 2.96}, "PBEsol": {"sign": "as of holes", "Hall_density_1e22_per_cm3": 1.14, "Hall_density_per_atom": 0.34, "Hall_mobility_for_each_nm_of_path_cm2_V_s": 1.7}, "LAK": {"sign": "as of holes", "Hall_density_1e22_per_cm3": 0.721, "Hall_density_per_atom": 0.214, "Hall_mobility_for_each_nm_of_path_cm2_V_s": 2.7}, "HSE06": {"sign": "as of holes", "Hall_density_1e22_per_cm3": 0.658, "Hall_density_per_atom": 0.196, "Hall_mobility_for_each_nm_of_path_cm2_V_s": 2.88}}, "by_band_in_r²SCAN_for_equal_paths": {"about": "The bands near the Fermi level, upwards in energy, but for those with next to no part. Two that a screw axis sticks together on a face of the zone count as one.", "bands": [{"percent_of_the_conductivity": 0.0, "part_of_the_mean_Hall_coefficient_1e-10_m3_C": 0.006}, {"percent_of_the_conductivity": 0.1, "part_of_the_mean_Hall_coefficient_1e-10_m3_C": 0.125}, {"percent_of_the_conductivity": 15.9, "part_of_the_mean_Hall_coefficient_1e-10_m3_C": 11.1}, {"percent_of_the_conductivity": 45.0, "part_of_the_mean_Hall_coefficient_1e-10_m3_C": 14.8}, {"percent_of_the_conductivity": 29.3, "part_of_the_mean_Hall_coefficient_1e-10_m3_C": -15.1}, {"percent_of_the_conductivity": 9.8, "part_of_the_mean_Hall_coefficient_1e-10_m3_C": -1.38}]}, "magnetoresistance": {"about": "The rise of the resistivity in a field, in % and to no finer than 0.001, for equal paths. It depends only on the field times the path. A mean is over fields and currents along x, y and z. These values have no lab check.", "transverse_mean": {"r²SCAN": {"100 T nm": 11.0, "1000 T nm": 190.0}, "PBEsol": {"100 T nm": 13.0, "1000 T nm": 220.0}, "LAK": {"100 T nm": 9.7, "1000 T nm": 180.0}, "HSE06": {"100 T nm": 11.0, "1000 T nm": 190.0}, "r²SCAN with spin–orbit coupling": {"100 T nm": 7.6, "1000 T nm": 150.0}}, "longitudinal_mean": {"r²SCAN": {"100 T nm": 6.0, "1000 T nm": 65.0}, "PBEsol": {"100 T nm": 7.4, "1000 T nm": 73.0}, "LAK": {"100 T nm": 5.5, "1000 T nm": 62.0}, "HSE06": {"100 T nm": 5.8, "1000 T nm": 65.0}, "r²SCAN with spin–orbit coupling": {"100 T nm": 4.1, "1000 T nm": 52.0}}, "in_r²SCAN_at_100_T_nm": {"field along x": {"current along x": 7.5, "current along y": 14.0, "current along z": 10.0}, "field along y": {"current along x": 14.0, "current along y": 7.5, "current along z": 10.0}, "field along z": {"current along x": 7.9, "current along y": 7.9, "current along z": 3.1}}}, "Fermi_surface": {"r²SCAN": {"rho_lambda_1e-16_ohm_m2": {"along a": 50.2, "along c": 19.0, "mean": 32.5}, "mean_speed_1e5_m_s": 7.52, "ballistic_conductance_1e15_S_m2": {"(0001)": 0.329, "(10-10)": 0.174, "(11-20)": 0.173, "(10-11)": 0.313}}, "PBEsol": {"rho_lambda_1e-16_ohm_m2": {"along a": 47.8, "along c": 19.4, "mean": 32.1}, "mean_speed_1e5_m_s": 6.73, "ballistic_conductance_1e15_S_m2": {"(0001)": 0.325, "(10-10)": 0.178, "(11-20)": 0.178, "(10-11)": 0.309}}, "LAK": {"rho_lambda_1e-16_ohm_m2": {"along a": 51.0, "along c": 18.4, "mean": 32.1}, "mean_speed_1e5_m_s": 7.76, "ballistic_conductance_1e15_S_m2": {"(0001)": 0.338, "(10-10)": 0.174, "(11-20)": 0.172, "(10-11)": 0.321}}, "HSE06": {"rho_lambda_1e-16_ohm_m2": {"along a": 50.3, "along c": 19.5, "mean": 32.9}, "mean_speed_1e5_m_s": 8.14, "ballistic_conductance_1e15_S_m2": {"(0001)": 0.322, "(10-10)": 0.173, "(11-20)": 0.172, "(10-11)": 0.307}}, "r²SCAN with spin–orbit coupling": {"rho_lambda_1e-16_ohm_m2": {"along a": 77.8, "along c": 27.1, "mean": 47.9}, "mean_speed_1e5_m_s": 5.32, "ballistic_conductance_1e15_S_m2": {"(0001)": 0.225, "(10-10)": 0.113, "(11-20)": 0.113, "(10-11)": 0.215}}}, "at_0_K": {"Hall_coefficient_1e-10_m3_C": {"r²SCAN": {"equal_mean_free_paths": {"field along a": 5.51, "field along c": 37.4, "mean": 16.1}, "equal_relaxation_times": {"field along a": -3.63, "field along c": 28.6, "mean": 7.12}}, "r²SCAN with spin–orbit coupling": {"equal_mean_free_paths": {"field along a": -3.21, "field along c": 56.1, "mean": 16.6}, "equal_relaxation_times": {"field along a": -32.3, "field along c": 2.23, "mean": -20.8}}}, "largest_change_of_a_component_with_finer_meshes_and_sheets_in_r²SCAN": {"equal_mean_free_paths": {"1e-10_m3_C": 0.24, "percent_of_the_largest_component": 0.6}, "equal_relaxation_times": {"1e-10_m3_C": 0.048, "percent_of_the_largest_component": 0.2}}}, "copper_calculated_likewise": {"Hall_coefficient_at_295_K_1e-10_m3_C": {"with_the_phonons'_scattering": {"r²SCAN": -0.399, "PBEsol": -0.389, "RPBE": -0.477}, "equal_mean_free_paths": {"r²SCAN": -0.357, "PBEsol": -0.358, "LAK": -0.35, "HSE06": -0.375}, "equal_relaxation_times": {"r²SCAN": -0.452, "PBEsol": -0.453, "LAK": -0.444, "HSE06": -0.472}}, "transverse_magnetoresistance_at_100_T_nm_percent": {"r²SCAN": 0.027, "PBEsol": 0.027, "LAK": 0.027, "HSE06": 0.028}}, "structure_in_r²SCAN": {"conventional_cell": {"lengths_A": [13.7113, 13.7113, 4.3831], "angles_deg": [90.0, 90.0, 120.0]}, "primitive_vectors_A": [[13.7113, 0.0, 0.0], [-6.8557, 11.8743, 0.0], [0.0, 0.0, 4.3831]], "fractional_sites": [["La", 0.2258, 0.4516, 0.0], ["La", 0.5484, 0.7742, 0.0], ["La", 0.2258, 0.7742, 0.0], ["La", 0.7742, 0.5484, 0.0], ["La", 0.4516, 0.2258, 0.0], ["La", 0.7742, 0.2258, 0.0], ["Ga", 0.181, 0.0, 0.0], ["Ga", 0.0, 0.181, 0.0], ["Ga", 0.819, 0.819, 0.0], ["Ga", 0.819, 0.0, 0.0], ["Ga", 0.0, 0.819, 0.0], ["Ga", 0.181, 0.181, 0.0], ["Bi", 0.0, 0.0, 0.5], ["Bi", 0.3333, 0.6667, 0.5], ["Bi", 0.6667, 0.3333, 0.5], ["Bi", 0.5, 0.0, 0.0], ["Bi", 0.0, 0.5, 0.0], ["Bi", 0.5, 0.5, 0.0], ["Bi", 0.3244, 0.0, 0.5], ["Bi", 0.0, 0.3244, 0.5], ["Bi", 0.6756, 0.6756, 0.5], ["Bi", 0.6756, 0.0, 0.5], ["Bi", 0.0, 0.6756, 0.5], ["Bi", 0.3244, 0.3244, 0.5]]}, "notes_on_the_results": {"doubts": ["For a field along at least one axis, the Hall coefficient's sign depends on the scattering.", "In r²SCAN its bands' parts of the mean Hall coefficient for equal paths nearly cancel, so unequal scattering could change even its sign.", "In r²SCAN its ρλ differs 2.6-fold between directions, so a polycrystal's Hall coefficient can lie far from this mean."]}, "run_times": ["r²SCAN relaxation of the crystal, with a search for lower electronic states, in our DFT code (24 atoms): 200 s on 32 vCPUs (AMD EPYC).", "r²SCAN Fermi sheets at 295 K, with their orbits in a magnetic field, in our DFT code, in which at least one calculation stopped for want of memory: 293 s on 16 vCPUs (Intel Xeon).", "r²SCAN Fermi sheets at 295 K, with their orbits in a magnetic field, in our DFT code (24 atoms): 496 s on 16 vCPUs (Intel Xeon).", "r²SCAN Fermi sheets at 0 K, with their orbits in a magnetic field, in our DFT code, 2 runs (24 atoms): 137 to 231 s each on 16 vCPUs (AMD EPYC).", "PBEsol Fermi sheets at 295 K, with their orbits in a magnetic field, in our DFT code, in which at least one calculation stopped for want of memory, 2 runs: 422 to 757 s each on 16 vCPUs (AMD EPYC 9755, Intel Xeon).", "PBEsol Fermi sheets at 295 K, with their orbits in a magnetic field, in our DFT code (24 atoms): 263 s on 32 vCPUs (Intel Xeon).", "LAK Fermi sheets at 295 K, with their orbits in a magnetic field, in our DFT code, in which at least one calculation stopped for want of memory: 220 s on 16 vCPUs (AMD EPYC).", "LAK Fermi sheets at 295 K, with their orbits in a magnetic field, in our DFT code (24 atoms): 343 s on 16 vCPUs (Intel Xeon).", "HSE06 Fermi sheets at 295 K, with their orbits in a magnetic field, in our DFT code, in which at least one calculation stopped for want of memory: 1,505 s on 16 vCPUs (Intel Xeon).", "HSE06 Fermi sheets at 295 K, with their orbits in a magnetic field, in our DFT code (24 atoms): 247 s on 16 vCPUs (Intel Xeon).", "r²SCAN with spin–orbit coupling Fermi sheets at 295 K, with their orbits in a magnetic field, in our DFT code, in which at least one calculation stopped for want of memory: 1,651 s on 16 vCPUs (AMD EPYC).", "r²SCAN with spin–orbit coupling Fermi sheets at 295 K, with their orbits in a magnetic field, in our DFT code (24 atoms): 318 s on 16 vCPUs (AMD EPYC).", "r²SCAN with spin–orbit coupling Fermi sheets at 0 K, with their orbits in a magnetic field, in our DFT code (24 atoms): 591 s on 16 vCPUs (Intel Xeon).", "r²SCAN Fermi sheets at 295 K, for the sum over their triangles, in our DFT code, in which at least one calculation stopped for want of memory: 379 s on 16 vCPUs (Intel Xeon).", "r²SCAN Fermi sheets at 295 K, for the sum over their triangles, in our DFT code (24 atoms): 1,143 s on 32 vCPUs (AMD EPYC).", "PBEsol Fermi sheets at 295 K, for the sum over their triangles, in our DFT code, in which at least one calculation stopped for want of memory: 118 s on 16 vCPUs (AMD EPYC).", "PBEsol Fermi sheets at 295 K, for the sum over their triangles, in our DFT code, in which at least one calculation stopped for want of memory: 97 s on 32 vCPUs (AMD EPYC).", "PBEsol Fermi sheets at 295 K, for the sum over their triangles, in our DFT code (24 atoms): 1,574 s on 32 vCPUs (AMD EPYC).", "LAK Fermi sheets at 295 K, for the sum over their triangles, in our DFT code, in which at least one calculation stopped for want of memory: 144 s on 16 vCPUs (Intel Xeon).", "LAK Fermi sheets at 295 K, for the sum over their triangles, in our DFT code (24 atoms): 974 s on 32 vCPUs (AMD EPYC).", "HSE06 Fermi sheets at 295 K, for the sum over their triangles, in our DFT code, in which at least one calculation stopped for want of memory: 203 s on 16 vCPUs (AMD EPYC).", "HSE06 Fermi sheets at 295 K, for the sum over their triangles, in our DFT code (24 atoms): 4,292 s on 32 vCPUs (Intel Xeon).", "r²SCAN with spin–orbit coupling Fermi sheets at 295 K, for the sum over their triangles, in our DFT code, in which at least one calculation stopped for want of memory: 465 s on 16 vCPUs (Intel Xeon).", "r²SCAN with spin–orbit coupling Fermi sheets at 295 K, for the sum over their triangles, in our DFT code (24 atoms): 1,482 s on 32 vCPUs (AMD EPYC)."]}